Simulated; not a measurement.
{"formula": "Ca3CuRhO6", "space_group": "C2/c", "property": "band gap", "method": {"name": "HSE06, without phonons or spin–orbit coupling", "program": "dft", "known_error": "In our tests on 44 magnetic insulators of 3d metals, HSE06 missed the measured gap, mostly an edge of absorption, by 0.7 eV on average, and was usually too wide."}, "notes": ["The least direct gap is taken within one spin.", "HSE06's band edges were sought on its k-mesh, at points where the ground state's bands lie at or near their edges, and where its own levels pointed to a narrower gap. So a place that symmetry doesn't fix is usually taken from those bands, and is only rough.", "An atomic sphere holds only a third to three quarters of a 4d or 5d ion's spin.", "Coordinates of k are in the reciprocal axes of the conventional cell.", "The remaining notes are on the crystal's structure and ground state.", "r²SCAN binds monovalent Cu in oxides too weakly against divalent Cu and the metal, by about 0.1 eV for each Cu atom in our test against measurement. So it makes Cu₂O unstable against CuO and Cu, though the real one is stable.", "r²SCAN can choose the wrong magnetic order, or give one to a crystal that really has none."], "caution": "Some of these results are doubtful; see the notes after them.", "values": {"band_gap_eV": 1.47, "gap_type": "indirect", "valence_top_at": "zone-boundary point k = (0, 1, 0)", "conduction_bottom_at": "Γ", "least_direct_gap_eV": 1.61, "least_direct_gap_at": "near k = (0.01, 0, 0.16)", "sizes_of_the_largest_moments_within_atomic_spheres_μB": {"Cu": 0.7, "Rh": 0.56}}, "structure": {"cell": {"a": 8.927, "b": 9.236, "c": 6.451, "beta": 90.76}, "sites": [["Ca", "4e", 0, 0.1015, 0.25], ["Ca", "8f", 0.1891, 0.4242, 0.3769], ["Cu", "4e", 0, 0.688, 0.25], ["Rh", "4c", 0.25, 0.25, 0], ["O", "8f", 0.0538, 0.3461, 0.0433], ["O", "8f", 0.142, 0.0686, 0.9337], ["O", "8f", 0.2153, 0.3171, 0.7051]], "relaxed_in": "r²SCAN", "starting_structure": "a measured one from the Crystallography Open Database"}, "ground_state": {"method": "r²SCAN", "program": "dft", "energy_above_hull_meV_per_atom": 20, "band_gap_eV": 0.2, "magnetic_order": "ferrimagnetic"}, "notes_on_the_results": {"notes": ["Both edges belong to the spin of the positive moments.", "HSE06 can hold up moments and open a false gap in a compound of a 4d or 5d metal that is really a metal, as many ruthenates and molybdates are.", "The remaining notes are on the crystal's structure and ground state.", "The ground state leaves out spin–orbit coupling, which is strong on Rh, and can change or remove the moments, and with them the order and any gap."]}, "run_times": {"this_property": ["HSE06 single point with band energies, 3 runs (22 atoms, 30 k-points, spin-polarised): from 94 s (bands at 10 k-points) to 3.6 min (bands at 5 k-points) on 16 vCPUs, summing to 6.8 min."]}}